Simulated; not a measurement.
{"formula": "Sc3SiN", "space_group": "Pm-3m", "property": "optical response and colour of a metal", "method": {"name": "r²SCAN", "program": "dft", "known_error": "In our tests on 21 metals, its reflectance near 633 nm missed the measured one by 4 percentage points in the median, but by 19 to 28 in copper, TiN and AuAl₂, and in an earlier test by 38 in VN."}, "notes": ["The spectrum is that of independent particles, without local fields or spin–orbit coupling. The free electrons' damping isn't calculated, but taken as 0.1 eV. The transitions between bands are smeared by 0.1 eV, and their lifetimes, which would smooth peaks and dips, are left out.", "A reflectance is a flat surface's at normal incidence, and the colour is that of its mirror reflection in daylight. They and ε are means over polarisations. The film is free-standing and has that mean ε, and the sunlight is AM1.5G. The sphere is far smaller than the wavelength, and a value for a range is a mean over photon energy. The dip is the lowest clear local minimum from 390 to 750 nm, and its place is only rough.", "The lowest plasmon is taken as the first energy at which ε₁ rises through zero with an ε₂ under 2, or under 5 if that zero is sharp. The strongest peak of energy loss can lie far higher. Over 8 eV ε₁ often grazes zero, so the plasmon can be many eV wide, and another zero could have counted. Its energy hasn't been tested against measurement."], "structure": {"cell": {"a": 4.331}, "sites": [["Sc", "3c", 0, 0.5, 0.5], ["Si", "1a", 0, 0, 0], ["N", "1b", 0.5, 0.5, 0.5]], "relaxed_in": "r²SCAN", "starting_structure": "a calculated one from the Alexandria database"}, "values": {"unscreened_plasma_energy_of_free_electrons_eV": 4.1, "lowest_plasmon_eV": 14.48, "interband_onset_eV": null, "reflectance_percent": {"450 nm": 35, "550 nm": 28, "633 nm": 44, "650 nm": 48}, "permittivity_at_633_nm": {"ε1": -1.7, "ε2": 8.2}, "dip_in_reflectance": {"wavelength_nm": 560, "reflectance_percent": 27}, "interband_ε2": {"0.5 eV": 0.69, "0.75 eV": 1.5, "1 eV": 16, "1.25 eV": 33, "1.5 eV": 24, "2 eV": 7.4, "3 eV": 9.7, "5 eV": 8.7}, "plasmonic_quality_−ε1/ε2_at_633_nm": 0.21, "colour_CIELAB": {"L*": 63, "a*": 10, "b*": -4, "C*": 11}, "sunlight_absorbed_by_an_opaque_piece_percent": 52, "daylight_through_a_10_nm_film_percent": 50, "absorption_of_a_small_sphere_in_water_um2_per_um3": {"400 to 700 nm": 17, "700 to 1350 nm": 5.6}, "mean_interband_ε2_from_800_to_2500_nm": 16}, "ground_state": {"method": "r²SCAN", "program": "dft", "energy_above_hull_meV_per_atom": 81, "magnetic_order": "none"}, "notes_on_the_results": {"notes": ["The mean ε₁ first rises through zero at 0.75 eV, but with an ε₂ of 5.4 that is too damped to count as a plasmon. The lowest zero that is sharp, or has little loss, is the plasmon at 14.48 eV.", "Up to 8 eV, the mean ε₂ of the transitions between bands has local peaks of 36 at 1.3 eV, 20 at 3.4 eV, 13 at 4.8 eV and 6.0 at 6.7 eV. It is already over 1 at 0.3 eV, the lowest energy that is looked at, so no onset is given. But it falls under 1 higher up. Counting only energies below 5 eV, it stays there longest from 0.45 eV, and that stretch ends at 0.73 eV. A clear window, in which it stays under 1 just above the plasmon, is looked for only where the plasmon lies under 5 eV.", "Between 0.5 and 5 eV, a small sphere of it in water absorbs with its most prominent peak at 2.01 eV, where its cross-section for each volume is 25 μm² per μm³ and ε is −0.76 + 7.4i. By 5 eV that cross-section has risen further, to 61. The sphere's plasmon needs ε₁ near −3.5 and a small ε₂."]}, "run_times": {"this_property": ["r²SCAN single point with independent-particle optics (5 atoms, 686 k-points, 65 bands, k·p interpolation between the k-points): 24 s on 4 vCPUs (AMD EPYC)."]}}